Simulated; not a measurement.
{"material": "rock-salt MgO with 2 Ga for Mg and 2 Li for Mg in 16 formula units, in the lowest arrangement found, stress-free", "wanted": "its permittivity, soft modes and gap, as a capacitor's dielectric", "series": ["rock-salt MgO with 2 Ga for Mg in 16 formula units, made neutral, in the lowest arrangement found, stress-free: what makes it neutral changes", "rock-salt MgO with 2 M for Mg and 2 Li for Mg in 16 formula units, in the lowest arrangement found, stress-free: M changes", "rock-salt MgO with n times 1 Ga for Mg and 1 Li for Mg, in the lowest arrangement found, stress-free: the share changes"], "method": "Plane-wave PAW DFT in VASP 6.6.1 (a patched build, r10), at 0 K and without spin, in a neutral periodic cell, Mg₁₂Ga₂Li₂O₁₆. It has a cutoff of 600 eV, mostly the GW potentials, a correction for Pulay stress, and 16 k-points, moved a quarter of a step off Γ. The learned potential PET-MAD relaxed all 31 distinct arrangements of the added and missing atoms. It then searched for distortions from 205 shaken starts, and PBEsol relaxed its lowest 5 minima and went on from the lowest. The arrangements had two searches, of which the second and longer favoured symmetric ones, and replaced the first only if PBEsol put it 3 meV per formula unit lower. Each functional relaxed the atoms and the lattice itself, and went on downhill wherever a vibration at Γ was unstable, alone or with a strain, whose stiffness was taken from the learned potential. So only distortions with this cell's period were tried. Force constants are by central differences: along all 93 directions in PBEsol, and along the soft and polar ones (10 in r²SCAN+rVV10 and 10 in the LDA) in the others, with PBEsol's between the rest. Optical permittivities and Born charges are by perturbation theory, which VASP doesn't have for meta-GGAs. So each permittivity that is labelled r²SCAN+rVV10 has that functional's structure and forces, but PBEsol's optical part and Born charges on that structure. For fields of 1 MV/cm, the atoms are relaxed at fixed strain under the field's forces on their zero-field Born charges, with the symmetry that the field leaves. Gaps are on a finer mesh through Γ. A hybrid's is for the r²SCAN+rVV10 structure, as PBEsol's gap there plus the hybrid's change from it on a coarse mesh. The dielectric-dependent hybrid is PBE0 with its share of exact exchange set to 1 over PBEsol's mean optical permittivity there. In r²SCAN+rVV10 the force on an atom of Ga has a numerical ripple as it crosses the real-space grid. That was measured by sliding the whole crystal rigidly, at one k-point, and taken off the force constants, though some of it remains in the structure and in the values in a field. ", "definitions": "Permittivities are relative and at fixed strain, for one domain with classical ions at 0 K, and have no part from moving walls, hopping defects or carriers. a, b and c are the conventional axes of the ideal rock-salt structure, as this cell deforms them. Where it shears them, values along a, b and c are along the three perpendicular directions that lie nearest to them. A mean is a third of the trace. A numerical range is for every force constant being 0.1 eV/Å² stiffer or softer, and a permittivity is given as over a value where a direction that carries a dipole is too flat to resolve. The permittivity between two fields is the change in electric displacement over the change in field, each applied to the relaxed cell. An axis's soft mode is the lowest transverse vibration that gives at least a tenth of the ions' permittivity along it, or else the one that gives most. Where several give about a tenth, a slight change in the forces can change which that is. A negative frequency is an imaginary one. A polar distortion is one that allows a polarisation which the ions on their ideal sites wouldn't, and may be only a dopant's off-centring. Shifts are from the nearest ideal sites, less the anions' mean shift. Their polarisation has no part from the electrons, and includes that of the atoms that move around a dopant or vacancy, which isn't ferroelectricity. Space groups hold within 0.012 Å, and coordinations are Hoppe's effective ones. A cell's framework is the bonds of the cations on Mg's sites, up to 1.3 times each one's mean length. The cell counts as its phase while it keeps most of the ideal framework's bonds, gains few others, and keeps roughly its shape, so it may be tilted, distorted, or rebuilt around a dopant.", "known_errors": ["Against measurements, where the first method is judged by marks that were set beforehand. In these checks alone, a cell with any polar distortion counts as having a 1/ε of 0, since none of the measured crystals is ferroelectric.", "1/ε of rock-salt oxides at room temperature, in r²SCAN+rVV10, PBEsol and the LDA: 4 values are off by a mean 20%, 32% and 29%, or with signs −18%, −32% and −27% (mark 20%). That passes.", "1/ε between undoped oxides or their axes, in r²SCAN+rVV10, PBEsol and the LDA: 20 changes are off by 23%, 24% and 26% of their mean size (mark 50%); the sign is right in 20, 20 and 20 of 20 (mark 80%). That passes. Scored again afterwards, with each polar cell's own permittivity: 20 changes are off by 24%, 26% and 26% of their mean size; the sign is right in 20, 19 and 20 of 20.", "1/ε with doping or alloying, in rutile, perovskites and MgO, where Al in rutile has only a sign, in r²SCAN+rVV10, PBEsol and the LDA: 7 changes are off by 132%, 122% and 136% of their mean size (mark 50%); the sign is right in 8, 5 and 7 of 10 (mark 80%). That misses. Scored again afterwards, with each polar cell's own permittivity: 7 changes are off by 62%, 72% and 63% of their mean size; the sign is right in 8, 6 and 7 of 10.", "The permittivity in a field has no check against measurements for such oxides.", "Undoped oxides' soft modes at room temperature, in r²SCAN+rVV10, PBEsol and the LDA: 11 values are off by a mean 17%, 27% and 15%, or with signs −14%, −27% and −9% (mark 15%). That misses.", "Undoped oxides' lattice constants at room temperature, in r²SCAN+rVV10, PBEsol and the LDA: 12 values are off by a mean 0.2%, 0.3% and 1.2%, or with signs −0.2%, −0.3% and −1.2% (mark 0.5%). That passes.", "Undoped oxides' optical permittivity, which for the first method is PBEsol's on its structure, in r²SCAN+rVV10, PBEsol and the LDA: 7 values are off by a mean 15%, 16% and 15%, or with signs 15%, 16% and 15% (mark 10%). That misses.", "Undoped oxides' gaps, mostly optical ones, in HSE06, the dielectric-dependent hybrid, r²SCAN+rVV10, PBEsol and the LDA: 18 values are off by a mean 8%, 6%, 29%, 42% and 40%, or with signs −2.6%, 3.0%, −29%, −42% and −40% (mark 10%); 11 changes are off by 38%, 20%, 38%, 48% and 43% of their mean size (mark 50%); the sign is right in 10, 11, 10, 9 and 10 of 11 (mark 80%). That passes.", "Measured films of about Mg₁₃Be₃O₁₆ have a permittivity of 18 (Lee and others), nearly twice MgO's, which this method misses: r²SCAN+rVV10 gives about 9.6, against MgO's 9.5.", "A finer k-mesh moved a soft mode's force constant by up to 0.1 eV/Å² in rutile, anatase and SrTiO₃, which is about 3% of a permittivity of 100, and 30% of one of 1,000. Equivalent axes can differ by as much. Four cases were repeated whole on finer meshes, which moved their gaps by under 1%.", "In the first 63 repeats in Quantum ESPRESSO, with other potentials, PBEsol's 1/ε differed by a median 3%. Soft crystals differed more: KTaO₃'s permittivity was about 330 here and 2,500 there, and BaO's 109 and 75.", "A doped cell is one arrangement, and not an average over them. So the arrangement, and the cell's shape, can decide the sign of a change, and of a trend with the share.", "The learned potential slightly favours polar forms. Of the first 135 cells that were searched again from another seed, two ended lower, by 1 and 4 meV per formula unit. "], "static_permittivity_along_a_b_c": {"r²SCAN+rVV10": [12.8, 10.9, 10.9], "PBEsol": [14.3, 11.9, 11.9], "LDA": [12.9, 11.2, 11.2]}, "mean_static_permittivity": {"r²SCAN+rVV10": 11.6, "PBEsol": 12.7, "LDA": 11.8}, "optical_permittivity_along_a_b_c": {"PBEsol on the r²SCAN+rVV10 structure": [3.36, 3.33, 3.33], "PBEsol": [3.38, 3.35, 3.35], "LDA": [3.31, 3.28, 3.28]}, "along a (the most polarisable axis in PBEsol)": {"static_permittivity's_numerical_range": {"r²SCAN+rVV10": [12.7, 12.9], "PBEsol": [14.2, 14.5], "LDA": [12.8, 13.0]}, "permittivity_between_fields_of_±1_MV_per_cm": {"r²SCAN+rVV10": 12.8, "PBEsol": 14.3, "LDA": 12.9}, "polarisation_gained_in_each_field_uC_per_cm2": {"r²SCAN+rVV10": [1.05, 1.05], "PBEsol": [1.18, 1.18], "LDA": [1.05, 1.05]}, "energy_stored_in_each_field_J_per_cm3": {"r²SCAN+rVV10": [0.52, 0.52], "PBEsol": [0.59, 0.59], "LDA": [0.53, 0.53]}}, "soft_mode_along_a_b_c_per_cm": {"r²SCAN+rVV10": [180, 283, 283], "PBEsol": [168, 268, 268], "LDA": [179, 275, 275]}, "its_share_of_the_ions'_permittivity": {"r²SCAN+rVV10": [0.25, 0.15, 0.15], "PBEsol": [0.27, 0.12, 0.12], "LDA": [0.24, 0.17, 0.17]}, "the_cell's_lowest_and_highest_optical_vibration_per_cm": {"PBEsol": [168, 594]}, "gap_eV": {"r²SCAN+rVV10": 4.86, "PBEsol": 3.94, "LDA": 4.27, "HSE06": 5.9, "dielectric-dependent hybrid": 7.16}, "dielectric-dependent_hybrid's_share_of_exact_exchange": 0.3, "space_group": {"r²SCAN+rVV10": "P4/mmm", "PBEsol": "P4/mmm", "LDA": "P4/mmm"}, "a_b_c_A": {"r²SCAN+rVV10": [4.163, 4.178, 4.178], "PBEsol": [4.187, 4.2, 4.2], "LDA": [4.137, 4.152, 4.152]}, "angles_deg": {"r²SCAN+rVV10": [90.0, 90.0, 90.0], "PBEsol": [90.0, 90.0, 90.0], "LDA": [90.0, 90.0, 90.0]}, "volume_per_formula_unit_A3": {"r²SCAN+rVV10": 18.16, "PBEsol": 18.46, "LDA": 17.83}, "mean_polar_shift_of_Mg_along_a_b_c_A": {"r²SCAN+rVV10": [0.0, 0.0, 0.0], "PBEsol": [0.0, 0.0, 0.0], "LDA": [0.0, 0.0, 0.0]}, "what_explains_them_in_r²SCAN+rVV10": {"by_element": {"Mg": {"mean_bond_A": 2.086, "shortest_bond_A": 2.03, "coordination": 6.0, "largest_shift_A": 0.06, "mean_PBEsol_born_charge_along_a_b_c_e": [1.95, 1.97, 1.97]}, "Li": {"mean_bond_A": 2.151, "shortest_bond_A": 2.081, "coordination": 5.9, "largest_shift_A": 0.0, "mean_PBEsol_born_charge_along_a_b_c_e": [1.04, 1.21, 1.21]}, "Ga": {"mean_bond_A": 2.006, "shortest_bond_A": 1.979, "coordination": 5.9, "largest_shift_A": 0.0, "mean_PBEsol_born_charge_along_a_b_c_e": [3.42, 2.88, 2.88]}, "O": {"largest_shift_A": 0.11, "mean_PBEsol_born_charge_along_a_b_c_e": [-2.02, -1.98, -1.98]}}, "framework's_bonds": {"ideal": 96, "lost": 0, "new": 0}, "valence_edge": {"over_the_mean_potential_at_the_oxygen_cores_eV": 121.65, "elements'_shares": {"O": 0.97}}, "conduction_edge": {"over_the_mean_potential_at_the_oxygen_cores_eV": 126.52}}, "changes": {"from": "rock-salt MgO, stress-free", "1000 over the mean static permittivity": {"r²SCAN+rVV10": -19.2, "PBEsol": -20.2, "LDA": -21.3, "methods_agree_on_the_sign": "yes"}, "the permittivity between fields of ±1 MV/cm along the most polarisable axis": {"r²SCAN+rVV10": 3.33, "PBEsol": 4.2, "LDA": 3.5, "methods_agree_on_the_sign": "yes"}, "the gap, in eV": {"r²SCAN+rVV10": -0.89, "PBEsol": -0.71, "LDA": -0.77, "HSE06": -0.76, "dielectric-dependent hybrid": -0.95, "methods_agree_on_the_sign": "yes"}}, "r²SCAN+rVV10_structure": {"cell_A": [[4.163, 4.178, 4.178], [4.163, 4.178, -4.178], [-4.163, 4.178, -4.178]], "fractional_positions": {"Mg": "0.2500 0.0000 0.7500; 0.0070 0.2430 0.2500; 0.0070 0.0000 0.0070; 0.0070 0.7430 0.7500; 0.0070 0.5000 0.5070; 0.4930 0.2570 0.7500; 0.2500 0.5000 0.2500; 0.4930 0.0000 0.4930; 0.7500 0.0000 0.2500; 0.7500 0.5000 0.7500; 0.4930 0.7570 0.2500; 0.4930 0.5000 0.9930", "Li": "0.2500 0.2500 0.0000; 0.2500 0.7500 0.5000", "Ga": "0.7500 0.2500 0.5000; 0.7500 0.7500 0.0000", "O": "0.9869 0.0131 0.5000; 0.9869 0.2500 0.7369; 0.9869 0.5131 0.0000; 0.5131 0.9869 0.0000; 0.2500 0.0000 0.2500; 0.5131 0.4869 0.5000; 0.9869 0.7500 0.2369; 0.2500 0.5000 0.7500; 0.2500 0.2500 0.5000; 0.5131 0.2500 0.2631; 0.7500 0.0000 0.7500; 0.5131 0.7500 0.7631; 0.2500 0.7500 0.0000; 0.7500 0.5000 0.2500; 0.7500 0.2500 0.0000; 0.7500 0.7500 0.5000"}}, "run_times": ["a search with the learned potential PET-MAD (32 atoms): 82 s on 16 vCPUs (Intel Xeon).", "a search with the learned potential PET-MAD (32 atoms): 88 s on 32 vCPUs (Intel Xeon).", "PBEsol relaxation in VASP, 6 runs (32 atoms): 60 to 103 s each on 32 vCPUs (AMD EPYC, Intel Xeon).", "PBEsol forces on displaced atoms in VASP, 2 runs (32 atoms): 225 to 371 s each on 32 vCPUs (AMD EPYC, Intel Xeon).", "r²SCAN+rVV10 relaxation in VASP (32 atoms): 724 s on 32 vCPUs (Intel Xeon).", "PBEsol permittivity and Born charges by perturbation theory in VASP, 2 runs (32 atoms): 407 to 597 s each on 32 vCPUs (AMD EPYC, Intel Xeon).", "r²SCAN+rVV10 forces on displaced atoms in VASP, 2 runs (32 atoms): 505 to 535 s each on 32 vCPUs (Intel Xeon).", "r²SCAN+rVV10 forces on a crystal that slides across the grid in VASP (32 atoms): 323 s on 16 vCPUs (AMD EPYC).", "r²SCAN+rVV10 relaxation under constant forces in VASP (32 atoms): 1,212 s on 32 vCPUs (Intel Xeon).", "r²SCAN+rVV10 levels on a fine mesh in VASP (32 atoms): 172 s on 32 vCPUs (AMD EPYC).", "PBEsol relaxation under constant forces in VASP (32 atoms): 73 s on 32 vCPUs (AMD EPYC).", "PBEsol levels on a fine mesh in VASP, 2 runs (32 atoms): 93 to 159 s each on 32 vCPUs (AMD EPYC).", "LDA relaxation in VASP (32 atoms): 115 s on 32 vCPUs (Intel Xeon).", "LDA forces on displaced atoms in VASP (32 atoms): 168 s on 32 vCPUs (Intel Xeon).", "LDA permittivity and Born charges by perturbation theory in VASP (32 atoms): 510 s on 32 vCPUs (AMD EPYC).", "LDA relaxation under constant forces in VASP (32 atoms): 89 s on 32 vCPUs (AMD EPYC).", "LDA levels on a fine mesh in VASP (32 atoms): 85 s on 32 vCPUs (Intel Xeon).", "HSE06 single point in VASP (32 atoms): 521 s on 32 vCPUs (Intel Xeon).", "dielectric-dependent hybrid single point in VASP (32 atoms): 390 s on 32 vCPUs (Intel Xeon)."]}